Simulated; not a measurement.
{"formula": "CeSiO4", "space_group": "I4_1/amd", "property": "point defect", "of": {"defect": "Ce vacancy"}, "method": {"name": "HSE06 supercell at one k-point, with the atoms held where r²SCAN left them after a search in PBEsol, and corrected for its size", "program": "VASP 6.6.1, with our DFT code for the band gap and the permittivities, and pydefect 0.10.1 for the correction"}, "notes": ["Charges from +2 to −4 were calculated, in a supercell of 72 atoms whose images lie 9.9 Å apart. There, at one mean-value k-point, away from Γ, VASP relaxed 44 defect structures with PBEsol, and then, with r²SCAN, the best at each charge that the defect held. A relaxation stops, often at its first step in the second functional, once it is predicted to gain under 4 meV more in the first or 8 meV in the second, and that gain is counted. One that runs out of steps may have up to 50 meV left. The size correction (after Kumagai and Oba) uses a static permittivity of 16 to 22 by axis.", "Each charge's spin was chosen at a k-point that splits degenerate levels, and in PBEsol unless another came close there, so a higher one may be the true one. Only the nearest neighbours are listed, so longer bonds may be left out.", "The remaining notes are on the crystal's structure and ground state.", "The gap in r²SCAN is typically 20 to 30% too narrow, by our tests."], "caution": "Some of these results are doubtful; see the notes after them.", "structure": {"origin_choice": 2, "cell": {"a": 6.996, "c": 6.234}, "sites": [["Ce", "4a", 0, 0.75, 0.125], ["Si", "4b", 0, 0.25, 0.375], ["O", "16h", 0, 0.0712, 0.2066]], "relaxed_in": "r²SCAN", "starting_structure": "a measured one from the Crystallography Open Database"}, "values": {"host_band_gap_eV": 3.18, "stable_charges": null, "transition_levels": [{"charges": "+2/0", "above_valence_band_eV": null, "below_conduction_band_eV": null}, {"charges": "0/-1", "above_valence_band_eV": 1.31, "below_conduction_band_eV": 1.87}, {"charges": "-1/-2", "above_valence_band_eV": 1.34, "below_conduction_band_eV": 1.84}, {"charges": "-2/-4", "above_valence_band_eV": 1.5, "below_conduction_band_eV": 1.68}]}, "ground_state": {"method": "r²SCAN", "program": "our DFT code", "energy_above_hull_meV_per_atom": 22, "magnetic_order": "none"}, "notes_on_the_results": {"notes": ["VASP then ran HSE06 on seven of the defect's structures and on the perfect cell, with the atoms held. Those are the states that were stable in r²SCAN or might become so, and the hybrid hasn't tested any other charge. The valence-band top is the perfect cell's highest level, moved by r²SCAN's step from its k-point to the true top, and the gap of 3.2 eV is HSE06's by our DFT code.", "As the Fermi level rises through the gap, the defect's charge seems to go from +2 to 0, then −1, then −2, then −4. (+2/0) isn't settled: at a charge of +1, its electron might trap itself in so polar a crystal, and no distortion that would trap it was calculated. Whatever that state's energy, the charges +2 and 0 cross 0.49 eV above the valence-band top and 2.69 eV below the conduction-band bottom. The charge of 0 may not be stable at all, since the state at a charge of +1 may lie lower. (0/−1) lies 1.31 eV above the valence-band top and 1.87 eV below the conduction-band bottom. (−1/−2) lies 1.34 eV above the valence-band top and 1.84 eV below the conduction-band bottom. (−2/−4) lies 1.50 eV above the valence-band top and 1.68 eV below the conduction-band bottom. It takes more than one electron at once (negative U), and there the charge −3 lies 0.44 eV higher.", "Counting from the valence-band top, the study from r²SCAN's energies, in the same gap, has (+2/0) unsettled at 0.37 eV; (0/−2) at 1.20 eV; (−2/−4) at 1.38 eV.", "At a charge of −4, its 8 nearest O (at first 2.30 to 2.42 Å away) move about 0.15 Å outwards. At a charge of −2, its 8 nearest O (at first 2.30 to 2.42 Å away) move by up to 0.3 Å outwards and 0.2 Å inwards, and two O have formed a bond of 1.49 Å. At a charge of −1, with one unpaired electron and 75% of the atoms' spin on one O, one O atom nearby moves 1.5 Å, and then has 1 O at 1.35 Å. At a charge of 0, with two unpaired electrons and 90% of the atoms' spin on two O, one O atom nearby moves 1.5 Å, and then has 1 O at 1.24 Å. At a charge of +2, one O atom nearby moves 1.6 Å, and then has 2 O at 1.42 to 1.51 Å, while one other O atom moves 1.0 Å towards the site.", "At a charge of 0, HSE06 leaves a force of 2.1 eV/Å, net of any in the perfect cell, on an atom, so that state might gain up to some tenths of an eV by relaxing.", "At a charge of +2, 0 and −2 at least one starting structure didn't settle, or rearranged the whole cell, and is left out. At a charge of −2 or above, the vacancy's holes can bond the anions around it in many ways. So further starting structures brought those anions together, or moved one towards the empty site. The most promising new structures, if any, were also relaxed in r²SCAN, and count where it finds them clearly lower. A still lower one isn't ruled out. Much of the conduction-band bottom lies on Ce, whose 4f levels r²SCAN misplaces, so the defect's levels are less sure than usual.", "The charge −1 is stable by only 0.02 eV, which is within this method's error, so it may not be stable at all. HSE06 often makes so wide a gap too narrow, by a few tenths of an eV or, in the widest, by over 2 eV, so levels may lie further from one edge or both than is given, and one just inside the true gap may be missed."], "on_the_method": {"known_error": "This sort of defect wasn't checked systematically, but donors' levels deeper than 0.1 eV were 0.3 eV from measured ones on average, and anion vacancies' 0.5 eV."}}, "run_times": {"this_property": ["Our DFT code, r²SCAN single point (12 atoms, 4×4×4 k-mesh): 7 s on 4 vCPUs (Intel Xeon 6975P-C).", "Our DFT code, HSE06 single point with band energies (12 atoms, 4×4×4 k-mesh, bands at 3 k-points): 31 s on 16 vCPUs (Intel Xeon).", "Our DFT code, r²SCAN single point with band energies (12 atoms, 5×5×5 k-mesh, bands at 4 k-points): 8 s on 4 vCPUs (Intel Xeon).", "Our DFT code, r²SCAN DFPT Γ-point phonons, permittivity and Born charges with their ground state (12 atoms, 5×5×5 k-mesh, 6×6×6 k-mesh for the field's response in a reduced basis, 12×12×12 k-mesh for the sum of the electric susceptibility): 4.5 min on 16 vCPUs (Intel Xeon).", "pydefect, finite-size charge corrections, 53 runs: 1 to 4 s each on 4 vCPUs, summing to 2.1 min.", "Its runs, timed or not, include those on the perfect crystal, and the semilocal search for the defect's structures."]}}